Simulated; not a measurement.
{"formula": "MnInO3", "space_group": "P6_3cm", "property": "dielectric response", "method": {"name": "r²SCAN+U (U = 1.7 eV on Mn) finite displacements for the vibrations and the Born charges, by forces and Berry phases, and HSE06 perturbation theory for the electronic permittivity, at 0 K, in its magnetic order and averaged over that order's domains", "program": "dft", "known_error": "In our tests of this method on magnetic insulators in which HSE06 gave a value, most of them with a U, the electronic permittivity was typically 5% from the measured one (12 crystals, whose mean errors reached 10%), and the static one typically 7% (15, many measured at room temperature, whose mean errors reached 21%)."}, "notes": ["Perturbation theory here doesn't take r²SCAN with spin, so the electronic permittivity is HSE06's, on the same structure.", "The indices and the reflectance, at normal incidence, hold well below the gap and above the vibrations, and the polarisability is by Clausius and Mossotti's relation. A single permittivity is a mean over directions, and the single index and the reflectance follow from the mean electronic permittivity. The principal indices are listed lowest first, and the birefringence is their spread.", "Tensors have x along a and y in the plane of a and b, and a Born tensor is that of the atom at its site's listed position, with a row for each direction of the field. An element's sites are numbered in the structure's order.", "The listed frequencies are harmonic, at Γ and transverse, with each degenerate set given once. Stability away from Γ wasn't calculated.", "The static permittivity is for a cell that keeps its shape, so it leaves out any part from a piezoelectric strain.", "The remaining notes are on the crystal's structure and ground state.", "In our tests on oxides, the gap in r²SCAN with a U missed measured ones by 0.5 eV on average, and was about as often too wide as too narrow.", "r²SCAN+U can choose the wrong magnetic order, or give one to a crystal that really has none."], "caution": "Some of these results are doubtful; see the notes after them.", "values": {"static_permittivity": 16.0, "electronic_permittivity": 4.9, "ionic_permittivity": 11.1, "refractive_index": 2.21, "principal_refractive_indices": [2.179, 2.179, 2.284], "birefringence": 0.105, "reflectance_below_the_gap": 0.143, "electronic_polarisability_Å3_per_formula_unit": 7.82, "static_permittivity_tensor": [[15.5, 0, 0], [0, 15.5, 0], [0, 0, 17.0]], "electronic_permittivity_tensor": [[4.75, 0, 0], [0, 4.75, 0], [0, 0, 5.22]], "born_charges_e": [{"site": "Mn", "mean": 3.64, "tensor": [[3.33, 0, -0.34], [0, 3.47, 0], [-0.11, 0, 4.11]]}, {"site": "In1", "mean": 3.56, "tensor": [[3.45, 0, 0], [0, 3.45, 0], [0, 0, 3.77]]}, {"site": "In2", "mean": 3.53, "tensor": [[3.42, -0.12, 0], [0.12, 3.42, 0], [0, 0, 3.74]]}, {"site": "O1", "mean": -2.63, "tensor": [[-3.26, 0, 0], [0, -3.26, 0], [0, 0, -1.37]]}, {"site": "O2", "mean": -2.69, "tensor": [[-3.36, 0.03, 0], [-0.03, -3.36, 0], [0, 0, -1.33]]}, {"site": "O3", "mean": -2.25, "tensor": [[-1.73, 0, -0.2], [0, -1.8, 0], [-0.14, 0, -3.23]]}, {"site": "O4", "mean": -2.25, "tensor": [[-1.76, 0, -0.12], [0, -1.7, 0], [-0.15, 0, -3.29]]}], "infrared_active_frequencies_cm-1": [115, 150, 162, 184, 201, 206, 235, 280, 293, 320, 368, 386, 397, 409, 420, 456, 464, 504, 517, 546, 594, 626, 669], "permittivity_that_each_adds": [0.47, 0.01, 0.36, 0.0, 1.4, 0.0, 0.12, 0.2, 0.12, 4.89, 0.28, 0.03, 1.38, 0.01, 0.05, 0.32, 0.77, 0.0, 0.0, 0.71, 0.01, 0.0, 0.0], "other_optical_frequencies_cm-1": [39, 85, 89, 105, 135, 151, 176, 178, 189, 210, 219, 242, 257, 269, 284, 294, 301, 331, 357, 384, 403, 406, 418, 435, 444, 449, 492, 505, 507, 509, 525, 590, 629, 655, 731], "highest_polar_longitudinal_frequency_cm-1": 738}, "measured": ["The measured highest Raman-active phonon that isn't an LO mode is 680 cm⁻¹, at 10 K, by Raman spectroscopy, on a single crystal (Meier et al., arXiv:1912.04942, 2019).", "A measured frequency includes anharmonicity, which a harmonic one leaves out, and a mode that the measurement doesn't see can lie higher.", "Measured: highest zone-centre phonon 680 cm⁻¹ (hexagonal ferroelectric P6_3cm, 10 K, polarised Raman spectroscopy)."], "structure": {"cell": {"a": 5.912, "c": 11.479}, "sites": [["Mn", "6c", 0.3347, 0, 0], ["In", "2a", 0, 0, 0.2281], ["In", "4b", "1/3", "2/3", 0.2633], ["O", "2a", 0, 0, 0.0259], ["O", "4b", "1/3", "2/3", 0.4832], ["O", "6c", 0.3098, 0, 0.8348], ["O", "6c", 0.3589, 0, 0.1646]], "relaxed_in": "r²SCAN+U (U = 1.7 eV on Mn)", "starting_structure": "a calculated one from the Materials Project"}, "ground_state": {"method": "r²SCAN+U", "program": "dft", "energy_above_hull_meV_per_atom": 0, "magnetic_order": "ferrimagnetic", "kind_of_order_is_decided_in_this_method": false}, "notes_on_the_results": {"notes": ["Of the 11.1 that the ions add to the mean permittivity, 4.89 comes from the vibration at 320 cm⁻¹ (kinetic energy 83% O and 16% Mn), 1.40 from that at 201 cm⁻¹ (45% O, 40% In and 15% Mn) and 1.38 from that at 397 cm⁻¹ (85% O). The lowest vibration that adds 0.1 or more is at 115 cm⁻¹ (85% In and 15% O), and adds 0.47. The polar vibrations' mean frequency, weighted by what each adds and taken over inverse squares, is 266 cm⁻¹.", "The lowest optical vibration's kinetic energy is 74% In and 25% O, and the highest one's 79% O and 21% Mn.", "Where the gap without exact exchange is narrow or closed, as it is here, HSE06's electronic permittivity can be far off.", "Whether it has a gap depends on its magnetic state, since it is a metal in at least one other that was tried.", "For comparison, the crystal was relaxed again and calculated wholly in PBEsol, with a U of 3.9 eV on Mn. Its volume there is 0.3% larger. Its gap on the k-mesh is then 1.03 eV. That gives a mean electronic permittivity of 6.30 and a static one of 17.5, with the lowest vibration at 52 cm⁻¹. That relaxation, and any run in PBEsol with phonons or Berry phases, count in this record's times, but not in its values.", "The remaining notes are on the crystal's structure and ground state.", "The magnetic order is undecided, since the lowest states are too close to rank with confidence."]}, "run_times": {"this_property": ["r²SCAN+U finite-difference Γ-point phonons with their ground state (30 atoms, 81 k-points, spin-polarised): 28 min on 16 vCPUs (AMD EPYC).", "r²SCAN+U single point with Berry-phase polarisation, 51 runs (30 atoms, 196 k-points, spin-polarised): 56 s to 2.5 min each on 16 vCPUs, summing to 98 min.", "HSE06 single point (30 atoms, 24 k-points, spin-polarised): 7.2 min on 16 vCPUs (AMD EPYC).", "HSE06 DFPT permittivity and Born charges with their ground state (30 atoms, 24 k-points, further k-points of its own for the field's response, spin-polarised): 11 min on 32 vCPUs (AMD EPYC).", "PBEsol+U single point, 2 runs (30 atoms, 32 k-points, spin-polarised): 34 s each on 4 vCPUs (AMD EPYC).", "PBEsol+U single point (30 atoms, 120 k-points, spin-polarised): 31 s on 16 vCPUs (AMD EPYC).", "PBEsol+U search for the lowest filling of the orbitals (30 atoms, 12 k-points, spin-polarised, light settings): 26 s on 4 vCPUs (AMD EPYC).", "PBEsol+U relaxation (30 atoms, 32 k-points, spin-polarised, 5 steps): 19 s on 16 vCPUs (AMD EPYC).", "PBEsol+U single point with band energies, 2 runs (30 atoms, 120 k-points, spin-polarised): 34 s (bands at 15 k-points) and 45 s (bands at 51 k-points) on 16 vCPUs (AMD EPYC).", "PBEsol+U DFPT Γ-point phonons, permittivity and Born charges with their ground state (30 atoms, 81 k-points, further k-points of its own for the field's response, spin-polarised): 9.6 min on 16 vCPUs (AMD EPYC).", "Together these used 45 vCPU-hours."]}}